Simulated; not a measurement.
{"formula": "Hg2ZnS3", "space_group": "P3m1", "property": "vacancy", "of": {"defect": "Hg vacancy", "site": ["Hg", "1b", "1/3", "2/3", 0.3522], "charge": 0}, "method": {"name": "r²SCAN supercell, relaxed in a fixed cell", "program": "dft", "known_error": "In 25 pure metals the vacancy's energy was 0.3 eV from the measured one on average and up to 1.1 eV off, and five vacancies other than O's in compounds with a gap were 0.2 to 1.1 eV too low; no alloy or metallic compound was checked, and of magnetic compounds only two oxides, whose O vacancies were 0.3 and 0.9 eV too high."}, "notes": ["It is in a supercell of 72 atoms that repeats every 10.1 Å.", "In the compound the chemical potential of Hg is at most its element's, and wherever it is lower, the vacancy costs less by as much.", "Only the neutral defect was calculated, though in a crystal with a gap a charged one may cost less.", "An element's sites are numbered in the order in which the structure lists them.", "The values leave out spin–orbit coupling."], "caution": "The crystal's structure or ground state is in some doubt; see the notes after the results.", "structure": {"cell": {"a": 4.041, "c": 10.07}, "sites": [["Hg", "1a", 0, 0, 0], ["Hg", "1b", "1/3", "2/3", 0.3522], ["Zn", "1c", "2/3", "1/3", 0.67], ["S", "1a", 0, 0, 0.2503], ["S", "1b", "1/3", "2/3", 0.6041], ["S", "1c", "2/3", "1/3", 0.9]], "relaxed_in": "r²SCAN", "starting_structure": "a calculated one from the Alexandria database"}, "values": {"formation_energy_with_its_atom_put_in_its_element_eV": 1.86, "element_as": "solid Hg (space group R-3m)", "change_of_net_moment_muB": 0.0}, "ground_state": {"method": "r²SCAN", "program": "dft", "energy_above_hull_meV_per_atom": 55, "magnetic_order": "none"}, "notes_on_the_results": {"notes": ["Of the sites that DFT relaxed, the cheapest is Hg2. With no atom moved, it would take 2.78 eV in a run without spin, and perhaps far less with spin.", "Relaxing moves the nearest atoms: 4 S by 0.32 to 0.92 Å inwards. That counts only the distance from the site, and the whole move is up to 1.41 Å. The distances that shorten by 0.4 Å or more, to under 3.6 Å, are 1 S–S from 4.26 to 2.09 Å, 4 Hg–Zn from 4.06 to 3.52 Å, 2 Zn–Zn from 4.04 to 3.55 Å and 3 S–S from 4.04 to 3.39 Å. Further out, 1 Hg and 1 Zn move by 0.7 to 0.8 Å.", "The crystal's gap in r²SCAN is 0.38 eV, and the vacancy leaves no level deep in it, and no free electrons or holes.", "A learned potential (PET-OMat) gave DFT its first guesses. It also pushed the atoms around this vacancy to look for other minima, and the lowest that it reached in that way led DFT to the form that counts. Such a search can miss a still lower one. Four further starting structures for DFT had a new bond between two of the vacancy's anions. Those gave no clearly lower form. Also relaxed: Hg2 from a starting structure with bonded anions, 0.08 eV higher (its largest move is S's 0.98 Å and its shortest new contact is S–S at 2.09 Å); Hg1 from its first guess, 0.11 eV higher (its largest move is S's 0.33 Å); Hg2 from its first guess, 0.14 eV higher (its largest move is S's 0.34 Å); Hg1 from a pushed guess, 0.17 eV higher; Hg1 from a starting structure with bonded anions, 0.37 eV higher.", "The remaining notes are on the crystal's structure and ground state.", "In r²SCAN, a gap as narrow as this crystal's is often half the real one, or less."]}, "run_times": {"this_property": ["The learned potential PET-OMat, relaxations of a supercell with a vacancy (71 atoms, 2 defect positions): 33 s on 16 vCPUs (AMD EPYC).", "r²SCAN relaxation in a fixed cell, 11 runs (12 k-points): from 48 s (71 atoms, 4 steps) to 3.0 min (71 atoms, 8 steps) on 16 vCPUs, summing to 20 min.", "r²SCAN single point, 26 runs (71 atoms): from 38 s (12 k-points) to 3.0 min (12 k-points, spin-polarised) on 16 vCPUs, summing to 44 min.", "r²SCAN single point, 2 runs (6 atoms): 6 s (144 k-points) and 16 s (432 k-points) on 4 vCPUs (Intel Xeon).", "Together these used 17 vCPU-hours.", "Its runs, timed or not, include those on the perfect crystal, but not any shared ones behind its element's energy."]}}